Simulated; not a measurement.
{"formula": "InAl5", "space_group": "P4/mmm", "property": "relaxed structure and formation energy", "method": {"name": "r²SCAN", "program": "dft", "known_error": "On alloys and other crystals with few anions or none in our tests, it missed measured formation enthalpies by 0.05 eV per atom and volumes by 1.5% on average. Its competing phases and elements may have used any of our builds. Put on one zero, their energies agreed within 0.13 meV per atom in nine of ten, but about one magnetic run in fifty ended in another state."}, "notes": ["A learned potential took the relaxation's first steps, and DFT finished it. No distortion of lower symmetry was looked for, except any that an order of spins or orbitals brings, so the crystal may be unstable against one.", "The hull is built from a list of measured and predicted phases of these elements, in the same method. Most of those were relaxed by a learned potential and then loosely by DFT, which in a few left the potential's cell as it was.", "The states at the Fermi level are averaged over about 0.1 eV.", "A label such as Al1 counts that element's sites, in the structure's order.", "Our list of phases has no other structure of this formula, so none was compared."], "structure": {"cell": {"a": 2.934, "c": 12.269}, "sites": [["In", "1a", 0, 0, 0], ["Al", "1d", 0.5, 0.5, 0.5], ["Al", "2g", 0, 0, 0.3445], ["Al", "2h", 0.5, 0.5, 0.1904]], "relaxed_in": "r²SCAN", "before_relaxation": {"source": "a calculated one from the Alexandria database", "space_group": "P4/mmm", "cell": {"a": 2.987, "c": 12.317}, "sites": [["In", "1a", 0, 0, 0], ["Al", "1d", 0.5, 0.5, 0.5], ["Al", "2g", 0, 0, 0.3474], ["Al", "2h", 0.5, 0.5, 0.192]]}}, "values": {"formation_energy_eV_per_atom": 0.09, "energy_above_hull_meV_per_atom": 90, "cohesive_energy_eV_per_atom": 3.3, "band_gap_eV": 0.0, "states_at_fermi_level_per_eV_per_atom": 0.42, "unenhanced_sommerfeld_coefficient_mJ_per_K2_per_mol_of_atoms": 0.98, "density_g_per_cm3": 3.93, "volume_Å3_per_atom": 17.6, "magnetic_order": "none", "dimensions_of_bonding": 3, "is_polar": false, "nearest_neighbours_Å": {"Al–Al": 2.81, "In–In": 2.93}, "neighbours": {"In": "4 In at 2.93 Å and 8 Al at 3.12 Å [cuboctahedron]", "Al1": "12 Al (8 at 2.82 and 4 at 2.93 Å) [cuboctahedron]", "Al2": "12 Al (4 at 2.81, 4 at 2.82 and 4 at 2.93 Å) [cuboctahedron]", "Al3": "8 Al (4 at 2.81 and 4 at 2.93 Å) and 4 In at 3.12 Å [cuboctahedron]"}, "lowest_mixture_of_other_formulas": [{"formula": "Al", "share_of_atoms": 0.833}, {"formula": "In", "share_of_atoms": 0.167}], "energy_above_that_mixture_meV_per_atom": 90}, "notes_on_the_results": {"notes": ["The formation energy is relative to tetragonal In and fcc Al.", "No moments survive from a start with parallel spins."]}, "run_times": {"relaxation_and_ground_state": ["The learned potential PET-MAD, first guess at the structure, which DFT may not use (6 atoms): 9 s on 4 vCPUs (Intel Xeon).", "r²SCAN single point, 3 runs (6 atoms): from 4 s (288 k-points, light settings) to 14 s (98 k-points, spin-polarised) on 4 vCPUs, summing to 23 s.", "r²SCAN relaxation, 2 runs (6 atoms, 7 steps): 19 s (864 k-points) and 25 s (324 k-points) on 4 vCPUs.", "r²SCAN single point with band energies (6 atoms, 392 k-points, bands at 207 k-points): 11 s on 4 vCPUs (Intel Xeon 6975P-C).", "Together these used 5.8 vCPU-minutes."]}}